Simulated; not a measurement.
{"formula": "(NH4)2Fe3(P2O7)2·2H2O", "space_group": "P2_1/c", "property": "a calculation that gave no result", "of": {"calculation": "magnetocrystalline anisotropy", "settings": {"functional": "r2SCAN", "self-consistent": false}}, "method": {"name": "magnetocrystalline anisotropy, for the crystal as relaxed in r²SCAN+U+rVV10 (U = 2.5 eV on Fe)", "program": "dft"}, "notes": ["The remaining notes are on the crystal's structure and ground state.", "In our tests on oxides, the gap in r²SCAN with a U missed measured ones by 0.5 eV on average, and was about as often too wide as too narrow.", "r²SCAN+U+rVV10 can choose the wrong magnetic order, or give one to a crystal that really has none."], "structure": {"cell": {"a": 9.271, "b": 8.104, "c": 9.377, "beta": 99.44}, "sites": [["N", "4e", 0.4352, 0.2309, 0.0187], ["H", "4e", 0.2166, 0.0253, 0.7409], ["H", "4e", 0.3738, 0.5123, 0.2043], ["H", "4e", 0.3514, 0.1964, 0.5401], ["H", "4e", 0.4374, 0.1223, 0.0783], ["H", "4e", 0.4243, 0.203, 0.9115], ["H", "4e", 0.4637, 0.7113, 0.9476], ["Fe", "2a", 0, 0, 0], ["Fe", "4e", 0.1338, 0.6384, 0.9984], ["P", "4e", 0.0964, 0.2031, 0.2895], ["P", "4e", 0.3015, 0.5558, 0.7346], ["O", "4e", 0.003, 0.2088, 0.1396], ["O", "4e", 0.0394, 0.0784, 0.3876], ["O", "4e", 0.1278, 0.1297, 0.8605], ["O", "4e", 0.189, 0.6207, 0.6104], ["O", "4e", 0.2538, 0.1348, 0.2618], ["O", "4e", 0.2695, 0.507, 0.1617], ["O", "4e", 0.3008, 0.6474, 0.8758], ["O", "4e", 0.4542, 0.5386, 0.6991]], "relaxed_in": "r²SCAN+U+rVV10 (U = 2.5 eV on Fe)", "starting_structure": "a measured one from the Crystallography Open Database"}, "ground_state": {"method": "r²SCAN+U+rVV10", "program": "dft", "energy_above_hull_meV_per_atom": 0, "magnetic_order": "antiferromagnetic"}, "notes_on_the_results": {"notes": ["The anisotropy is not settled, since the spins' response to spin–orbit coupling comes out unstable. An unstable response may be the method's fault, or the calculated collinear order may be no minimum."]}, "run_times": {"this_calculation": ["r²SCAN single point with force-theorem magnetic anisotropy, stopped by an error, 2 runs (74 atoms, 18 k-points, spin-polarised): 2.8 to 4.0 min each on 16 vCPUs (AMD EPYC).", "r²SCAN single point with force-theorem magnetic anisotropy, stopped by an error (74 atoms, 18 k-points, spin-polarised): 9.5 min on 32 vCPUs (AMD EPYC).", "Together these used 6.9 vCPU-hours."]}}